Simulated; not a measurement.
{"series": "Mn in the voids of amorphous Ta–N", "what_changes": "the share of N", "about": "These values are gathered from the members' own records, and the series may have further members that aren't given here. A pair of members is compared in the methods that have both. The methods disagree on it if two put it in opposite orders, each by more than any stated margin, and it's otherwise too close to tell if one is within that margin. Signs are counted likewise. A percentage is null where the mean size is within the margin. Agreement between methods doesn't show that they're right.", "quantities": [{"quantity": "the mean solution energy of an extra atom that was put into a void, against its element, in eV", "methods_and_checks": ["Plane-wave PAW DFT, on paths that a learned potential proposed, in cells of 100 to 120 atoms that learned potentials quenched. The other methods are single points on them, and PBEsol's and RPBE's are scaled to their own volumes. This missed its check. It rests on three loose measurements of Cu's activation energy, with a mark of 25% on average. The last probably includes the energy of solution, and our mean top over the element is 58% under it. We found no value that we could use for amorphous Ta–N, Ta–Si–N, Ti–Si–N, W–N or a carbide. In 32 scored cases in metallic glasses the same barrier was on average 53% off, and too low in all. So these single hops' barriers and rates shouldn't be taken for those of long-range diffusion. No solution energy was checked. Sites differ, so in nitrides and carbides a case's mean solution energy has a standard error of about 0.24 eV (34% of its typical size), and its mean barrier one of 0.23 eV (18%). In other hosts those are 0.16 eV (26%) and 0.18 eV (16%)."], "members": [{"member": "amorphous Ta₄N"}, {"member": "amorphous TaN"}, {"member": "amorphous Ta₄N₅"}]}, {"quantity": "the mean barrier of the lowest single hop that was found from where it came to rest, in eV", "methods_and_checks": ["Plane-wave PAW DFT, on paths that a learned potential proposed, in cells of 100 to 120 atoms that learned potentials quenched. The other methods are single points on them, and PBEsol's and RPBE's are scaled to their own volumes. This missed its check. It rests on three loose measurements of Cu's activation energy, with a mark of 25% on average. The last probably includes the energy of solution, and our mean top over the element is 58% under it. We found no value that we could use for amorphous Ta–N, Ta–Si–N, Ti–Si–N, W–N or a carbide. In 32 scored cases in metallic glasses the same barrier was on average 53% off, and too low in all. So these single hops' barriers and rates shouldn't be taken for those of long-range diffusion. No solution energy was checked. Sites differ, so in nitrides and carbides a case's mean solution energy has a standard error of about 0.24 eV (34% of its typical size), and its mean barrier one of 0.23 eV (18%). In other hosts those are 0.16 eV (26%) and 0.18 eV (16%)."], "members": [{"member": "amorphous Ta₄N"}, {"member": "amorphous TaN"}, {"member": "amorphous Ta₄N₅"}]}, {"quantity": "the mean energy at that hop's top, against the guest's element, in eV", "methods_and_checks": ["Plane-wave PAW DFT, on paths that a learned potential proposed, in cells of 100 to 120 atoms that learned potentials quenched. The other methods are single points on them, and PBEsol's and RPBE's are scaled to their own volumes. This missed its check. It rests on three loose measurements of Cu's activation energy, with a mark of 25% on average. The last probably includes the energy of solution, and our mean top over the element is 58% under it. We found no value that we could use for amorphous Ta–N, Ta–Si–N, Ti–Si–N, W–N or a carbide. In 32 scored cases in metallic glasses the same barrier was on average 53% off, and too low in all. So these single hops' barriers and rates shouldn't be taken for those of long-range diffusion. No solution energy was checked. Sites differ, so in nitrides and carbides a case's mean solution energy has a standard error of about 0.24 eV (34% of its typical size), and its mean barrier one of 0.23 eV (18%). In other hosts those are 0.16 eV (26%) and 0.18 eV (16%)."], "members": [{"member": "amorphous Ta₄N"}, {"member": "amorphous TaN"}, {"member": "amorphous Ta₄N₅"}]}]}